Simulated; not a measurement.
{"formula": "Ni3Zn3Ge", "space_group": "R-3m", "property": "relaxed structure and formation energy", "method": {"name": "r²SCAN", "program": "dft", "known_error": "On alloys and other crystals with few anions or none in our tests, it missed measured formation enthalpies by 0.05 eV per atom and volumes by 1.5% on average. Its competing phases and elements may have used any of our builds. Put on one zero, their energies agreed within 0.13 meV per atom in nine of ten, but about one magnetic run in fifty ended in another state."}, "notes": ["A learned potential took the relaxation's first steps, and DFT finished it. No distortion of lower symmetry was looked for, except any that an order of spins or orbitals brings, so the crystal may be unstable against one.", "The hull is built from a list of measured and predicted phases of these elements, in the same method. Most of those were relaxed by a learned potential and then loosely by DFT, which in a few left the potential's cell as it was.", "In our tests the cohesive energies of 22 transition metals missed by 0.4 eV per atom on average, and a compound carries its elements' errors in proportion.", "The states at the Fermi level are averaged over about 0.1 eV.", "The formation energy is relative to ferromagnetic fcc Ni, hcp Zn and diamond Ge.", "Our list of phases has no other structure of this formula, so none was compared."], "structure": {"cell": {"a": 7.956, "c": 4.965}, "sites": [["Ni", "9d", 0.5, 0, 0.5], ["Zn", "9e", 0.5, 0, 0], ["Ge", "3a", 0, 0, 0]], "relaxed_in": "r²SCAN", "before_relaxation": {"source": "a calculated one from the Alexandria database", "space_group": "R-3m", "cell": {"a": 8.064, "c": 5.049}, "sites": [["Ni", "9d", 0.5, 0, 0.5], ["Zn", "9e", 0.5, 0, 0], ["Ge", "3a", 0, 0, 0]]}}, "values": {"formation_energy_eV_per_atom": -0.191, "energy_above_hull_meV_per_atom": 52, "cohesive_energy_eV_per_atom": 3.37, "band_gap_eV": 0.0, "states_at_fermi_level_per_eV_per_atom": 0.43, "unenhanced_sommerfeld_coefficient_mJ_per_K2_per_mol_of_atoms": 1.01, "density_g_per_cm3": 8.14, "volume_Å3_per_atom": 12.96, "magnetic_order": "none", "dimensions_of_bonding": 3, "is_polar": false, "nearest_neighbours_Å": {"Ni–Ge": 2.44, "Ni–Zn": 2.44}, "neighbours": {"Ni": "6 Zn (4 at 2.44 and 2 at 2.48 Å), 2 Ge at 2.44 Å and 4 Ni at 2.83 Å [distorted cuboctahedron]", "Zn": "6 Ni (4 at 2.44 and 2 at 2.48 Å), 4 Zn at 2.83 Å and 2 Ge at 2.83 Å", "Ge": "6 Ni at 2.44 Å and 6 Zn at 2.83 Å"}, "lowest_mixture_of_other_formulas": [{"formula": "Ni6Zn5Ge", "space_group": "Immm", "share_of_atoms": 0.537, "formation_energy_eV_per_atom": -0.257, "structure_is_by_analogy": true}, {"formula": "Ni16Zn53", "space_group": "Cmce", "share_of_atoms": 0.266, "formation_energy_eV_per_atom": -0.201, "structure_is_from": "the Materials Project"}, {"formula": "NiGe", "space_group": "Pnma", "share_of_atoms": 0.196, "formation_energy_eV_per_atom": -0.263, "structure_is_from": "the Materials Project"}], "energy_above_that_mixture_meV_per_atom": 52}, "notes_on_the_results": {"notes": ["No lower state came from starting with parallel spins."]}, "run_times": {"relaxation_and_ground_state": ["The learned potential PET-OMat, first guess at the structure, which DFT may not use (7 atoms): 7 s on 4 vCPUs (AMD EPYC).", "r²SCAN single point, 5 runs (7 atoms): from 7 s (5×5×5 k-mesh, spin-polarised) to 13 s (10×10×10 k-mesh) on 4 vCPUs (AMD EPYC), summing to 47 s.", "r²SCAN relaxation (7 atoms, 8×8×8 k-mesh, 6 steps): 22 s on 4 vCPUs (AMD EPYC).", "r²SCAN single point with band energies (7 atoms, 8×8×8 k-mesh, bands at 288 k-points): 22 s on 4 vCPUs (AMD EPYC).", "Together these used 6.5 vCPU-minutes."]}}